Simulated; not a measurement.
{"formula": "TaGa3", "space_group": "I4/mmm", "property": "optical response and colour of a metal", "method": {"name": "r²SCAN", "program": "dft", "known_error": "In our tests on 21 metals, its reflectance near 633 nm missed the measured one by 4 percentage points in the median, but by 19 to 28 in copper, TiN and AuAl₂, and in an earlier test by 38 in VN."}, "notes": ["The spectrum is that of independent particles, without local fields or spin–orbit coupling. The free electrons' damping isn't calculated, but taken as 0.1 eV. The transitions between bands are smeared by 0.1 eV, and their lifetimes, which would smooth peaks and dips, are left out.", "A reflectance is a flat surface's at normal incidence, and the colour is that of its mirror reflection in daylight. They and ε are means over polarisations. The film is free-standing and has that mean ε, and the sunlight is AM1.5G. The sphere is far smaller than the wavelength, and a value for a range is a mean over photon energy.", "The lowest plasmon is taken as the first energy at which ε₁ rises through zero with an ε₂ under 2, or under 5 if that zero is sharp. The strongest peak of energy loss can lie far higher. Over 8 eV ε₁ often grazes zero, so the plasmon can be many eV wide, and another zero could have counted. Its energy hasn't been tested against measurement."], "values": {"unscreened_plasma_energy_of_free_electrons_eV": 2.49, "polarisation_of_plasmon_and_onset": "none, as they are those of the mean ε", "lowest_plasmon_eV": 16.03, "interband_onset_eV": null, "reflectance_percent": {"450 nm": 58, "550 nm": 52, "633 nm": 52, "650 nm": 53}, "permittivity_at_633_nm": {"ε1": 22, "ε2": 24}, "interband_ε2": {"0.5 eV": 5.2, "0.75 eV": 10, "1 eV": 11, "1.25 eV": 13, "1.5 eV": 16, "2 eV": 24, "3 eV": 35, "5 eV": 18}, "colour_CIELAB": {"L*": 77, "a*": 2, "b*": -5, "C*": 6}, "sunlight_absorbed_by_an_opaque_piece_percent": 48, "daylight_through_a_10_nm_film_percent": 16, "width_of_hyperbolic_range_eV": 0.0, "absorption_of_a_small_sphere_in_water_um2_per_um3": {"400 to 700 nm": 4.9, "700 to 1350 nm": 1.7}, "mean_interband_ε2_from_800_to_2500_nm": 11}, "structure": {"cell": {"a": 3.789, "c": 8.668}, "sites": [["Ta", "2a", 0, 0, 0], ["Ga", "2b", 0, 0, 0.5], ["Ga", "4d", 0, 0.5, 0.25]], "relaxed_in": "r²SCAN", "starting_structure": "a calculated one from the Materials Project"}, "ground_state": {"method": "r²SCAN", "program": "dft", "energy_above_hull_meV_per_atom": 5, "magnetic_order": "none"}, "notes_on_the_results": {"notes": ["The free electrons' plasma energy is 2.49 eV (2.5 across c and 2.4 along c). The mean ε₁ first rises through zero at 0.43 eV, but with an ε₂ of 12 that is too damped to count as a plasmon. The lowest zero that is sharp, or has little loss, is the plasmon at 16.03 eV.", "Up to 8 eV, the mean ε₂ of the transitions between bands has a local peak of 40 at 3.2 eV. It is already over 1 at 0.3 eV, the lowest energy that is looked at, so no onset is given. A clear window, in which it stays under 1 just above the plasmon, is looked for only where the plasmon lies under 5 eV.", "At 633 nm, depending on the polarisation, it reflects 49% across c and 58% along c, a contrast of 9 points.", "The absorption of a small sphere of it in water has no strong, clear peak between 0.5 and 5 eV, but rises to 29 μm² per μm³ by 5 eV. The sphere's plasmon needs ε₁ near −3.5 and a small ε₂.", "From 2.95 eV to 3.44 eV, ε₁ is negative for one polarisation and positive for another. But to count as hyperbolic it has to be larger in size than ε₂ in both, and no such range is 0.05 eV wide. Within that stretch it comes nearest at 3.24 eV, where ε is 10 + 45i across c and −7.4 + 31i along c."]}, "run_times": {"this_property": ["r²SCAN single point with independent-particle optics (4 atoms, 972 k-points, 25 empty bands): 3.7 min on 4 vCPUs (AMD EPYC)."]}}